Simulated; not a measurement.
{"material": "amorphous Si₇₉Mg₂₁ oxide", "family": "silicate glasses and oxynitrides", "design": {"base": "Si", "second": "Mg", "second_percent": 21, "third": null, "third_percent": 0, "fourth": null, "fourth_percent": 0, "nitrogen": 0}, "nominal_atomic_percent": {"Mg": 7.53, "O": 64.16, "Si": 28.32}, "method": "The learned potential PET-MAD-S 1.6 cooled 6 melts of about 99 atoms (starting temperature 3800 to 4100 K) at 83 to 91 K/ps, with its pressure corrected to DFT's, to 45% of their starting temperature, and then to 300 K in a few ps. r²SCAN+rVV10 then relaxed each glass's atoms and volume at 0 K. Springs kept the hot anions from pairing. So fast a quench leaves more disorder than a real glass has, and the composition may really crystallise or unmix. VASP then calculated the cells in r²SCAN+rVV10 at one k-point, without spin. A cell counts as relaxed if no force is over 0.15 eV/Å. A learned potential proposes how the ions follow a strain or a field, and directions in which it slides are pinned. That can leave one cell's modulus a fifth too high. The moduli are Voigt's averages, an upper bound. Neighbours are counted within 1.32 times the cation's usual distance to its three nearest anions, and their means are over the cations. The mean bond length averages each kind of bond's median. The formation energy is from the elements' crystals and molecules, whose runs had their own cutoff and k-meshes, with no correction. The electrons' responses are plain r²SCAN's. The spectrum is of independent electrons on a finer mesh, with the empty bands raised by HSE06's shift. Tauc's line is fitted where α is 30,000 to 200,000 per cm, and no gap is given where it ends well below the cells' lowest transitions. The index is at 633 nm, from ε∞ in a finite field, with that spectrum's dispersion.", "check_against_measurements": {"summary": "Against measurements on dense films and bulk glasses of oxides and oxynitrides, this method's mean error, and its root-mean-square error in a change, were: density 1% low and 5% (45 cases); Young's modulus 18% low and 21% (29 cases); index 1% high and 3% (34 cases); dielectric constant κ 3% low and 37% (76 cases); Tauc gap 13% low and 23% (31 cases, and 1 with no value). Over amorphous materials of all sorts, they were 1% high and 2% for 50 bond lengths, and 1% high and 13% for 53 coordination numbers. No formation energy or thermal conductivity was compared.", "properties": {"density": {"bar": "met", "least_change_taken_as_resolved": "12%"}, "Young's modulus": {"bar": "missed, with an error in a change of 21% (23% among films), against a bar of 11% and 64% for predicting no change", "least_change_taken_as_resolved": "26%"}, "refractive index": {"bar": "missed, with an error in a change of 4.1% among films, against a bar of 3.5% and 19% for predicting no change", "least_change_taken_as_resolved": "7%"}, "dielectric constant κ": {"bar": "missed, with an error in a change of 37% (45% among films), against a bar of 15% and 90% for predicting no change", "least_change_taken_as_resolved": "57%"}, "Tauc gap": {"bar": "missed, with an error in a change of 23%, against a bar of 9% and 39% for predicting no change", "least_change_taken_as_resolved": "26%"}, "mean bond length": {"bar": "missed, with an error in a change of 2.7% among films, against a bar of 2% and 22% for predicting no change", "least_change_taken_as_resolved": "4%"}, "mean coordination number": {"bar": "missed, with an error in a change of 13% (15% among films), against a bar of 10% and 69% for predicting no change", "least_change_taken_as_resolved": "17%"}}}, "density_g_per_cm3": {"mean": 2.38, "standard_error": 0.042, "cells": 6}, "youngs_modulus_gpa": {"mean": 69.142, "standard_error": 3.18, "cells": 6}, "refractive_index": {"mean": 1.505, "standard_error": 0.01, "cells": 4}, "static_dielectric_constant": {"mean": 4.928, "standard_error": 0.26, "cells": 4}, "tauc_gap_ev": {"mean": 6.587, "standard_error": 0.02, "cells": 4}, "mean_coordination": {"mean": 4.07, "standard_error": 0.026, "cells": 6}, "mean_bond_length_angstrom": {"mean": 1.707, "standard_error": 0.006, "cells": 6}, "formation_energy_ev_per_atom": {"mean": -2.954, "standard_error": 0.007, "cells": 6}, "reuss_lower_bound_on_youngs_modulus_gpa": 53.978, "neighbours": {"Mg": {"O": {"number": 4.311, "median_distance_angstrom": 2.008}}, "O": {"Mg": {"number": 0.509, "median_distance_angstrom": 2.008}, "Si": {"number": 1.766, "median_distance_angstrom": 1.621}}, "Si": {"O": {"number": 4.006, "median_distance_angstrom": 1.621}}}, "spectrum": {"note": "Near and below the gap it includes the defect states that so fast a quench leaves.", "photon_energy_ev": [5.6, 6.1, 6.6, 7.1, 7.6, 8.1, 8.6, 9.1, 9.6], "epsilon_2": [0.002, 0.011, 0.049, 0.087, 0.149, 0.25, 0.442, 0.639, 0.826]}, "notes_on_the_results": {"remarks": ["HSE06's highest filled and lowest empty levels at Γ, which may be a defect's, lie 5.96, 5.41, 5.71, 5.63 eV apart in the cells. It puts the six levels on each side of the gap 1.12 eV further apart, on average, than r²SCAN does.", "Tauc's line is fitted to the cells' mean r²SCAN spectrum of independent electrons, raised by that much, where α is 30,000 to 200,000 cm⁻¹. α first reaches 10,000 cm⁻¹ at 6.60 eV and 100,000 cm⁻¹ at 8.55 eV.", "The cells' own indices are 1.497, 1.530, 1.508, 1.483, and those cells' mean density is 2.380 g/cm³."]}, "run_times": ["melt and quench on the learned potential PET-MAD-S 1.6 (with VASP's single points, to correct its pressure), 6 runs (98 to 100 atoms): 4,690 to 6,564 s each on 4 vCPUs (AMD EPYC).", "r²SCAN+rVV10 relaxation in VASP, 6 runs (98 to 100 atoms): 191 to 337 s each on 16 vCPUs (AMD EPYC, Intel Xeon).", "r²SCAN response to a field in VASP, 4 runs (98 to 100 atoms): 860 to 1,513 s each on 16 vCPUs (AMD EPYC, Intel Xeon).", "r²SCAN+rVV10 force constants in VASP, 4 runs (98 to 100 atoms): 515 to 823 s each on 16 vCPUs (AMD EPYC).", "r²SCAN+rVV10 elastic constants in VASP, 6 runs (98 to 100 atoms): 565 to 1,025 s each on 16 vCPUs (AMD EPYC, Intel Xeon).", "HSE06 levels in VASP, 4 runs (98 to 100 atoms): 151 to 178 s each on 16 vCPUs (AMD EPYC).", "r²SCAN optical spectrum in VASP, 4 runs (98 to 100 atoms): 352 to 1,173 s each on 16 vCPUs (AMD EPYC, Intel Xeon).", "r²SCAN response to a field in VASP (again, by damped steps, as the Born charges had missed their sum rule), 2 runs (98 to 100 atoms): 1,898 to 2,546 s each on 16 vCPUs (AMD EPYC)."]}